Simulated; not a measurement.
{"formula": "HgI", "space_group": "I4/mmm", "property": "point defect", "of": {"defect": "I vacancy"}, "method": {"name": "r²SCAN+rVV10 supercell at one k-point, searched from several starting structures in PBEsol, corrected for its size, and set against HSE06's band edges", "program": "VASP 6.6.1, with our DFT code for the band edges and the permittivity, and pydefect 0.10.1 for the correction", "known_error": "Seven anion vacancies' levels were 0.6 eV from measured ones on average; formation energies were 0.5 eV off for Schottky and Frenkel pairs, nearly all in halides, and a like calculation of neutral oxygen vacancies was 0.8 eV off."}, "notes": ["Charges from +3 to −1 were calculated, in a supercell of 48 atoms whose images lie 11.9 Å apart. There, at one mean-value k-point, away from Γ, VASP relaxed nine defect structures with PBEsol, and then, with r²SCAN+rVV10, the best at each charge that the defect held. A relaxation stops, often at its first step in the second functional, once it is predicted to gain under 4 meV more in the first or 8 meV in the second, and that gain is counted. One that runs out of steps may have up to 50 meV left. The size correction (after Kumagai and Oba) uses a static permittivity of 17.6 to 19.0 by axis."], "caution": "Some of these results are doubtful; see the notes after them.", "values": {"stable_charges": null, "transition_levels": null, "formation_energy_with_fermi_level_at_valence_band_top_eV": null, "formation_energy_with_fermi_level_in_mid_gap_eV": null}, "structure": {"cell": {"a": 4.89, "c": 11.753}, "sites": [["Hg", "4e", 0, 0, 0.1111], ["I", "4e", 0, 0, 0.3467]], "relaxed_in": "r²SCAN+rVV10", "starting_structure": "a measured one from the Crystallography Open Database"}, "ground_state": {"method": "r²SCAN+rVV10", "program": "our DFT code", "energy_above_hull_meV_per_atom": 0, "magnetic_order": "none"}, "notes_on_the_results": {"notes": ["The band edges are HSE06's, by our DFT code, 2.2 eV apart. Aligned by the mean electrostatic potential, HSE06's valence-band top lies 0.23 eV below r²SCAN+rVV10's, and its conduction-band bottom 0.27 eV above r²SCAN+rVV10's, whose gap is 1.69 eV with the supercell's settings. These values leave out spin–orbit coupling, which narrows the ground state's gap by 0.06 eV. Unless it is said below, a deep level stays put while those edges move, so its depth changes by that edge's shift.", "The defect's levels aren't settled, since at a charge of +3 the whole cell rearranged. Started from the same rearrangement, the perfect supercell gains nothing that matters in PBEsol, so the rearrangement is the defect's own, and reaches too far for this cell.", "The study goes on without counting those runs of the defect, so none of the numbers below is settled. That leaves no calculated state at a charge of +3, though one there may be stable. It may lie far lower, so any formation energy below may be far too high, and any charge beyond those that were calculated is a guess. As the Fermi level rises through the gap, the defect's charge goes from +1 to −1. (+1/−1) lies 1.32 eV above the valence-band top and 0.86 eV below the conduction-band bottom. It takes more than one electron at once (negative U), and there the charge 0 lies 0.43 eV higher.", "At a charge of +1, its nearest Hg (at first 2.77 Å away) moves about 0.35 Å outwards. At a charge of −1, one Hg atom nearby moves 2.4 Å, into the empty site, and then has 5 Hg at 3.40 to 3.96 Å and 5 I at 3.81 to 4.09 Å, while one other Hg atom moves 1.6 Å towards the site.", "Formation energy, not settled: 0.77 eV with the Fermi level in mid-gap (−0.32 eV at the valence-band top and 0.14 eV at the conduction-band bottom), with a chemical potential, counted from the element at 0 K, of −0.59 eV for I, in equilibrium with elemental Hg. By these energies the crystal can't form from I₂ at 1000 K and 1 bar (−1.06 eV for I), so the growth that needs the least of that gas is taken, whether or not it is the best. Where the energy is below zero, the defect would form until it had moved the Fermi level.", "At a charge of 0 the defect can capture an electron from the conduction-band bottom, which frees 1.29 eV. Its luminescence isn't settled, since its levels aren't, so these numbers are only for information. The atoms then rearrange, by 38.7 amu^½ Å in mass-weighted distance, and give 1.40 eV to phonons, which is more than that, so it gives off no light. Of that relaxation, 0.11 eV is the correction for the cell's size, mostly for the ions' polarisation beyond it. The motion and its forces are only those within the cell. An atom moves by 1.5 Å or more, so that distance is too long if a like site lies nearer. By the forces that set off that motion, the phonons' mean energy is 4 meV, and so the Huang–Rhys factor is 350. The two states' parabolas cross 0.00 eV up, which is the classical barrier to capture without light. Any error in HSE06's gap passes into these energies. This capture is at the level (0/−1), 0.89 eV above the valence-band top and 1.29 eV below the conduction-band bottom. That isn't among the levels above, since the state at a charge of 0 misses being stable by 0.43 eV where it comes nearest. In that state, with one unpaired electron and 73% of the atoms' spin on two Hg and one I, its nearest Hg (at first 2.77 Å away) moves about 0.15 Å inwards.", "At a charge of +3 at least one starting structure didn't settle, or rearranged the whole cell, and is left out.", "These further numbers aren't settled. A state at a charge of +3 isn't counted, since the whole cell rearranged. If it is counted, then by r²SCAN+rVV10's own states, at +3, +1, 0 and −1, (+3/+1) lies 0.22 eV above the valence-band top.", "At a charge of −1 it has in effect become Hg on I's site beside a vacancy of Hg. No barrier to that change was calculated, so a plain vacancy may persist, with other levels. Only the nearest neighbours are listed, so longer bonds may be left out.", "The remaining notes are on the crystal's structure and ground state.", "In our tests on crystals of molecules, so narrow a gap in r²SCAN+rVV10 was typically 25 to 40% narrower than HSE06's, which may itself be too narrow."]}, "run_times": {"this_property": ["Our DFT code, r²SCAN single point, 2 runs (4 atoms): 5 s (75 k-points) and 8 s (256 k-points) on 4 vCPUs (AMD EPYC).", "Our DFT code, r²SCAN single point with band energies, 6 runs (4 atoms): from 6 s (75 k-points, bands at 24 k-points) to 9 s (147 k-points, bands at 4 k-points) on 4 vCPUs, summing to 42 s.", "Our DFT code, HSE06 single point with band energies (4 atoms, 75 k-points, bands at 4 k-points): 26 s on 16 vCPUs (AMD EPYC).", "Our DFT code, r²SCAN DFPT Γ-point phonons, permittivity and Born charges with their ground state (4 atoms, 147 k-points, further k-points of its own for the field's response): 2.0 min on 4 vCPUs (Intel Xeon).", "pydefect, finite-size charge corrections, 19 runs: 2 to 4 s each on 4 vCPUs, summing to 44 s.", "Its runs, timed or not, include those on the perfect crystal, and any on an element, but not those behind its hull of competing phases."]}}